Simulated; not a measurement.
{"formula": "SrMg3Cu2", "space_group": "P6/mmm", "property": "orbital make-up of the electronic states", "method": {"name": "r²SCAN, with Löwdin's projections of the states", "program": "our DFT code", "known_error": "In our tests on 61 crystals, our DFT code and VASP agreed within 0.05 eV on a centre and 1 point on a share nine times in ten, but another choice of orbitals often changes a share by 10 to 60% of itself, and typically moves a centre by 0.1 eV, or by 0.3 for an early metal's d and 0.7 for a metal's p."}, "notes": ["Our DFT code projects the states on free atoms' orbitals, made orthogonal by Löwdin's method, and our own script averages over energy, so counts and shares are approximate.", "A shell's centre is the mean energy of the middle 80% of its filled states, over all its element's atoms, and its marks are the means around their 10% and 90% points. Its count includes its share of the bonds, so a formally empty shell has one too.", "Energies are from the Fermi level, and states are counted down to −12 eV. A shell may have gaps between its marks, so its centre is a mean and needn't be a level. Weight in a distant band can pull a mark far out, and the centre too.", "Densities of states are of both spins, and are converged to about 5%, except beside narrow peaks and in dips. Those at the Fermi level are averaged over about 0.1 eV, so beside a steep edge they take in its tail.", "The empty d shell of Sr is projected on for the shares, and not for the counts.", "The d shell of Sr is wide enough to take in part of the neighbours' states, so its weight at the Fermi level can be too high."], "caution": "Some of these results are doubtful; see the notes after them.", "values": {"filled_shells": {"Cu 3d": {"electrons_per_atom": 9.9, "centre_eV": -2.96, "lower_mark_eV": -3.3, "upper_mark_eV": -2.6}}, "states_at_the_fermi_level_per_eV_per_atom": 0.46, "mean_states_per_eV_per_atom_in_ranges_from_the_fermi_level": {"−1.5 to 0 eV": 0.41, "−0.3 to 0 eV": 0.5, "0 to 0.3 eV": 0.48, "0 to 1.5 eV": 0.46}, "shares_at_the_fermi_level_percent": {"Sr 4d": 28, "Cu 3d": 4, "the rest": 69}, "states_at_the_fermi_level_per_eV_per_atom_of_its_element": {"Sr 4d": 0.77, "Cu 3d": 0.054}}, "structure": {"cell": {"a": 10.147, "c": 4.42}, "sites": [["Sr", "1a", 0, 0, 0], ["Sr", "2d", "1/3", "2/3", 0.5], ["Mg", "3f", 0.5, 0, 0], ["Mg", "6k", 0.2974, 0, 0.5], ["Cu", "6l", 0.1834, 0.3668, 0]], "relaxed_in": "r²SCAN", "starting_structure": "a calculated one from the Alexandria database"}, "ground_state": {"method": "r²SCAN", "program": "our DFT code", "energy_above_hull_meV_per_atom": 60, "magnetic_order": "none"}, "notes_on_the_results": {"notes": ["Within 1.5 eV of the Fermi level the density of states, per eV and atom and averaged over about 0.1 eV, is highest (0.52) at −0.15 eV. Within 1.5 eV of the Fermi level it is lowest (0.33) at −1.00 eV.", "The rest of the states lies in shells that aren't named, such as most elements' outer s, or in no orbital, as between the atoms. At the Fermi level it is so large that the named shells are a poor description. Most metals' empty p shells aren't projected on, so their neighbours' counts and shares take in part of that weight."]}, "run_times": {"this_property": ["Our DFT code, r²SCAN single point with density of states, 2 runs (18 atoms, 128 k-points, 960-point k-mesh for the density of states): 29 to 72 s each on 16 vCPUs.", "Of these, the runs added for the analysis of the shells (methods run: r²SCAN) used 7.7 vCPU-minutes.", "Of these, the runs added for the analysis of the Fermi level (methods run: r²SCAN) used 19 vCPU-minutes.", "A calculation may also rest on runs that weren't added for it."]}}